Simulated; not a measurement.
{"material": "amorphous Si₀.₈B₀.₂O₁.₉ on GaN", "family": "amorphous insulators on GaN and silicon carbide", "design": {"channel": "GaN", "host": "Si", "guest": "B", "share": 0.2, "nitrogen": 0}, "what": "one periodic stack of amorphous Si₀.₈B₀.₂O₁.₉ and GaN(0001), with two interfaces", "formula": "Ga120B8H18N120O85Si32", "method": "Quenched from the melt with the learned potential PET-MAD, and partly relaxed in r²SCAN with the channel's inner planes held. The barriers use this stack's line-up, HSE06 edges for the channel, and dielectric-dependent PBE0 edges for the vibrating glass. The channel is two mirrored halves, whose backs are capped with hydrogen and face each other across a gap.", "check_against_measurements": {"summary": "Barriers for holes were compared with 18 photoemission values from three groups, mostly of simple oxides on GaN. A change of insulator within one group's values was 0.63 eV off, against 1.03 eV for predicting no change, but among the metal oxides alone it was hardly better than predicting no change. Barriers for electrons failed the same check (1.6 eV off, no better than no change), and oxynitrides, the interface's own dipole and the other properties are unchecked.", "properties": {"barrier for holes": {"bar": "missed, with an error in a change of 0.63 eV, where 0.5 was allowed and predicting no change gives 1.03", "least_change_taken_as_resolved": "0.65 eV"}}, "failed": {"barrier for electrons": "an error in a change of 1.63 eV, against a bar of 0.50 and 1.60 for predicting no change"}}, "known_limit": "Against 12 measured cases on GaN and SiC, ten of this method's conduction edges were within about 0.8 eV, as often high as low. MgO's was about 3 eV too low, and that of an oxide of Al and Ti 1.5 eV too high. So a change in the barrier for electrons between insulators was no better than predicting none.", "caveats": ["By our own rule, a cell is partly crystallised if its cations' strongest Bragg peak is over half a perfect crystal's. Glassy ones have 0.15 to 0.4 of it, and some lie between.", "The hybrid's gaps of these glasses can miss those of real films by about 2 eV either way. Silica's is 9.9 eV against a measured 8.9 (Afanas'ev and Stesmans, 2000), and MgO's barriers on GaN are 2.3 eV for holes and 0.1 for electrons, against a measured 1.2 and 2.8 (Supardan and colleagues, 2019)."], "against_photoemission": "This very pair wasn't compared. In the check's SiO₂ on GaN, the barrier for holes is within 0.1 eV of the median of 2 series of measurements (whose values span 1.2 eV). This design may miss by another amount.", "quench_ps": 13.8, "partly_crystallised": false, "strongest_bragg_peak_of_the_cations": 0.22, "barriers_ev": {"electrons": 4.114, "holes": 2.851}, "r2scan_gap_at_one_k_point_ev": 2.182, "largest_force_left_ev_angstrom": 0.052, "structure_from_learned_potential": {"lattice_angstrom": [[9.567, 5.524, 0.0], [-9.567, 5.524, 0.0], [0.0, 0.0, 45.84]], "sites_fractional": [["Ga", 0.0005, 0.507, 0.6116], ["Ga", 0.158, 0.8386, 0.6124], ["Ga", 0.0047, 0.9944, 0.6119], ["Ga", 0.1573, 0.3189, 0.611], ["Ga", 0.3285, 0.6594, 0.6092], ["Ga", 0.3356, 0.1609, 0.6154], ["Ga", 0.4951, 0.4971, 0.6117], ["Ga", 0.6661, 0.8325, 0.6125], ["Ga", 0.5033, 0.0005, 0.6105], ["Ga", 0.6651, 0.3334, 0.6087], ["Ga", 0.8272, 0.6608, 0.6131], ["Ga", 0.835, 0.1695, 0.6144], ["N", 0.1688, 0.6736, 0.5976], ["N", 0.333, 0.9967, 0.5987], ["N", 0.1718, 0.16, 0.5975], ["N", 0.3245, 0.4913, 0.5973], ["N", 0.4971, 0.8299, 0.5987], ["N", 0.4938, 0.33, 0.5983], ["N", 0.6623, 0.664, 0.5985], ["N", 0.8369, 0.002, 0.5999], ["N", 0.6671, 0.1635, 0.5967], ["N", 0.8327, 0.4998, 0.5973], ["N", 0.9885, 0.8215, 0.5956], ["N", 0.9982, 0.3368, 0.5988], ["Ga", 0.1667, 0.6681, 0.5552], ["Ga", 0.3328, 0.9999, 0.5558], ["Ga", 0.1681, 0.1653, 0.5555], ["Ga", 0.3321, 0.4981, 0.555], ["Ga", 0.5001, 0.8332, 0.5553], ["Ga", 0.4978, 0.3321, 0.5557], ["Ga", 0.6669, 0.6663, 0.5559], ["Ga", 0.8345, 0.0009, 0.5565], ["Ga", 0.6674, 0.1662, 0.5549], ["Ga", 0.8339, 0.5012, 0.5552], ["Ga", 0.9983, 0.8315, 0.5546], ["Ga", 0.9993, 0.3338, 0.5559], ["N", 0.0, 0.5, 0.5415], ["N", 0.1667, 0.8333, 0.5415], ["N", 0.0, 0.0, 0.5415], ["N", 0.1667, 0.3333, 0.5415], ["N", 0.3333, 0.6667, 0.5415], ["N", 0.3333, 0.1667, 0.5415], ["N", 0.5, 0.5, 0.5415], ["N", 0.6667, 0.8333, 0.5415], ["N", 0.5, 0.0, 0.5415], ["N", 0.6667, 0.3333, 0.5415], ["N", 0.8333, 0.6667, 0.5415], ["N", 0.8333, 0.1667, 0.5415], ["Ga", 0.0, 0.5, 0.4988], ["Ga", 0.1667, 0.8333, 0.4988], ["Ga", 0.0, 0.0, 0.4988], ["Ga", 0.1667, 0.3333, 0.4988], ["Ga", 0.3333, 0.6667, 0.4988], ["Ga", 0.3333, 0.1667, 0.4988], ["Ga", 0.5, 0.5, 0.4988], ["Ga", 0.6667, 0.8333, 0.4988], ["Ga", 0.5, 0.0, 0.4988], ["Ga", 0.6667, 0.3333, 0.4988], ["Ga", 0.8333, 0.6667, 0.4988], ["Ga", 0.8333, 0.1667, 0.4988], ["N", 0.1667, 0.6667, 0.4848], ["N", 0.3333, 1.0, 0.4848], ["N", 0.1667, 0.1667, 0.4848], ["N", 0.3333, 0.5, 0.4848], ["N", 0.5, 0.8333, 0.4848], ["N", 0.5, 0.3333, 0.4848], ["N", 0.6667, 0.6667, 0.4848], ["N", 0.8333, 1.0, 0.4848], ["N", 0.6667, 0.1667, 0.4848], ["N", 0.8333, 0.5, 0.4848], ["N", 0.0, 0.8333, 0.4848], ["N", 1.0, 0.3333, 0.4848], ["Ga", 0.1667, 0.6667, 0.4421], ["Ga", 0.3333, 1.0, 0.4421], ["Ga", 0.1667, 0.1667, 0.4421], ["Ga", 0.3333, 0.5, 0.4421], ["Ga", 0.5, 0.8333, 0.4421], ["Ga", 0.5, 0.3333, 0.4421], ["Ga", 0.6667, 0.6667, 0.4421], ["Ga", 0.8333, 1.0, 0.4421], ["Ga", 0.6667, 0.1667, 0.4421], ["Ga", 0.8333, 0.5, 0.4421], ["Ga", 0.0, 0.8333, 0.4421], ["Ga", 1.0, 0.3333, 0.4421], ["N", 0.0, 0.5, 0.4281], ["N", 0.1667, 0.8333, 0.4281], ["N", 0.0, 0.0, 0.4281], ["N", 0.1667, 0.3333, 0.4281], ["N", 0.3333, 0.6667, 0.4281], ["N", 0.3333, 0.1667, 0.4281], ["N", 0.5, 0.5, 0.4281], ["N", 0.6667, 0.8333, 0.4281], ["N", 0.5, 0.0, 0.4281], ["N", 0.6667, 0.3333, 0.4281], ["N", 0.8333, 0.6667, 0.4281], ["N", 0.8333, 0.1667, 0.4281], ["Ga", 0.0, 0.5, 0.3854], ["Ga", 0.1667, 0.8333, 0.3854], ["Ga", 0.0, 0.0, 0.3854], ["Ga", 0.1667, 0.3333, 0.3854], ["Ga", 0.3333, 0.6667, 0.3854], ["Ga", 0.3333, 0.1667, 0.3854], ["Ga", 0.5, 0.5, 0.3854], ["Ga", 0.6667, 0.8333, 0.3854], ["Ga", 0.5, 0.0, 0.3854], ["Ga", 0.6667, 0.3333, 0.3854], ["Ga", 0.8333, 0.6667, 0.3854], ["Ga", 0.8333, 0.1667, 0.3854], ["N", 0.1667, 0.6667, 0.3715], ["N", 0.3333, 1.0, 0.3715], ["N", 0.1667, 0.1667, 0.3715], ["N", 0.3333, 0.5, 0.3715], ["N", 0.5, 0.8333, 0.3715], ["N", 0.5, 0.3333, 0.3715], ["N", 0.6667, 0.6667, 0.3715], ["N", 0.8333, 1.0, 0.3715], ["N", 0.6667, 0.1667, 0.3715], ["N", 0.8333, 0.5, 0.3715], ["N", 0.0, 0.8333, 0.3715], ["N", 1.0, 0.3333, 0.3715], ["H", 0.3333, 1.0, 0.3492], ["H", 0.1667, 0.1667, 0.3492], ["H", 0.3333, 0.5, 0.3492], ["H", 0.5, 0.8333, 0.3492], ["H", 0.6667, 0.6667, 0.3492], ["H", 0.6667, 0.1667, 0.3492], ["H", 0.8333, 0.5, 0.3492], ["H", 0.0, 0.8333, 0.3492], ["H", 1.0, 0.3333, 0.3492], ["Ga", 0.9959, 0.4982, 0.9983], ["Ga", 0.1701, 0.8342, 0.0016], ["Ga", 0.0019, 0.999, 0.9988], ["Ga", 0.1659, 0.3307, 0.9987], ["Ga", 0.331, 0.6688, 0.999], ["Ga", 0.3368, 0.1637, 0.0013], ["Ga", 0.4953, 0.4898, 0.9967], ["Ga", 0.665, 0.8391, 0.0047], ["Ga", 0.5113, 0.9992, 0.0011], ["Ga", 0.666, 0.3303, 0.0017], ["Ga", 0.8336, 0.6654, 0.0066], ["Ga", 0.8357, 0.1739, 0.9962], ["N", 0.1617, 0.6637, 0.0137], ["N", 0.3427, 0.9997, 0.0146], ["N", 0.1687, 0.1634, 0.0135], ["N", 0.3353, 0.5013, 0.0117], ["N", 0.4969, 0.8268, 0.0166], ["N", 0.4987, 0.332, 0.0152], ["N", 0.6633, 0.6659, 0.0111], ["N", 0.8343, 0.0046, 0.0127], ["N", 0.6719, 0.1675, 0.0148], ["N", 0.8305, 0.4987, 0.0153], ["N", 0.9982, 0.8324, 0.015], ["N", 0.0025, 0.3352, 0.0134], ["Ga", 0.1657, 0.6654, 0.0562], ["Ga", 0.3355, 0.0006, 0.0569], ["Ga", 0.1673, 0.1669, 0.0562], ["Ga", 0.3334, 0.5002, 0.0552], ["Ga", 0.4982, 0.8323, 0.058], ["Ga", 0.4997, 0.3332, 0.0569], ["Ga", 0.6642, 0.6653, 0.057], ["Ga", 0.8349, 0.003, 0.0562], ["Ga", 0.6681, 0.1665, 0.0567], ["Ga", 0.8336, 0.4982, 0.0576], ["Ga", 0.0012, 0.835, 0.0575], ["Ga", 0.0003, 0.3334, 0.0557], ["N", 0.0, 0.5, 0.0706], ["N", 0.1667, 0.8333, 0.0706], ["N", 0.0, 0.0, 0.0706], ["N", 0.1667, 0.3333, 0.0706], ["N", 0.3333, 0.6667, 0.0706], ["N", 0.3333, 0.1667, 0.0706], ["N", 0.5, 0.5, 0.0706], ["N", 0.6667, 0.8333, 0.0706], ["N", 0.5, 0.0, 0.0706], ["N", 0.6667, 0.3333, 0.0706], ["N", 0.8333, 0.6667, 0.0706], ["N", 0.8333, 0.1667, 0.0706], ["Ga", 0.0, 0.5, 0.1133], ["Ga", 0.1667, 0.8333, 0.1133], ["Ga", 0.0, 0.0, 0.1133], ["Ga", 0.1667, 0.3333, 0.1133], ["Ga", 0.3333, 0.6667, 0.1133], ["Ga", 0.3333, 0.1667, 0.1133], ["Ga", 0.5, 0.5, 0.1133], ["Ga", 0.6667, 0.8333, 0.1133], ["Ga", 0.5, 0.0, 0.1133], ["Ga", 0.6667, 0.3333, 0.1133], ["Ga", 0.8333, 0.6667, 0.1133], ["Ga", 0.8333, 0.1667, 0.1133], ["N", 0.1667, 0.6667, 0.1273], ["N", 0.3333, 1.0, 0.1273], ["N", 0.1667, 0.1667, 0.1273], ["N", 0.3333, 0.5, 0.1273], ["N", 0.5, 0.8333, 0.1273], ["N", 0.5, 0.3333, 0.1273], ["N", 0.6667, 0.6667, 0.1273], ["N", 0.8333, 1.0, 0.1273], ["N", 0.6667, 0.1667, 0.1273], ["N", 0.8333, 0.5, 0.1273], ["N", 0.0, 0.8333, 0.1273], ["N", 1.0, 0.3333, 0.1273], ["Ga", 0.1667, 0.6667, 0.17], ["Ga", 0.3333, 1.0, 0.17], ["Ga", 0.1667, 0.1667, 0.17], ["Ga", 0.3333, 0.5, 0.17], ["Ga", 0.5, 0.8333, 0.17], ["Ga", 0.5, 0.3333, 0.17], ["Ga", 0.6667, 0.6667, 0.17], ["Ga", 0.8333, 1.0, 0.17], ["Ga", 0.6667, 0.1667, 0.17], ["Ga", 0.8333, 0.5, 0.17], ["Ga", 0.0, 0.8333, 0.17], ["Ga", 1.0, 0.3333, 0.17], ["N", 0.0, 0.5, 0.1839], ["N", 0.1667, 0.8333, 0.1839], ["N", 0.0, 0.0, 0.1839], ["N", 0.1667, 0.3333, 0.1839], ["N", 0.3333, 0.6667, 0.1839], ["N", 0.3333, 0.1667, 0.1839], ["N", 0.5, 0.5, 0.1839], ["N", 0.6667, 0.8333, 0.1839], ["N", 0.5, 0.0, 0.1839], ["N", 0.6667, 0.3333, 0.1839], ["N", 0.8333, 0.6667, 0.1839], ["N", 0.8333, 0.1667, 0.1839], ["Ga", 0.0, 0.5, 0.2266], ["Ga", 0.1667, 0.8333, 0.2266], ["Ga", 0.0, 0.0, 0.2266], ["Ga", 0.1667, 0.3333, 0.2266], ["Ga", 0.3333, 0.6667, 0.2266], ["Ga", 0.3333, 0.1667, 0.2266], ["Ga", 0.5, 0.5, 0.2266], ["Ga", 0.6667, 0.8333, 0.2266], ["Ga", 0.5, 0.0, 0.2266], ["Ga", 0.6667, 0.3333, 0.2266], ["Ga", 0.8333, 0.6667, 0.2266], ["Ga", 0.8333, 0.1667, 0.2266], ["N", 0.1667, 0.6667, 0.2406], ["N", 0.3333, 1.0, 0.2406], ["N", 0.1667, 0.1667, 0.2406], ["N", 0.3333, 0.5, 0.2406], ["N", 0.5, 0.8333, 0.2406], ["N", 0.5, 0.3333, 0.2406], ["N", 0.6667, 0.6667, 0.2406], ["N", 0.8333, 1.0, 0.2406], ["N", 0.6667, 0.1667, 0.2406], ["N", 0.8333, 0.5, 0.2406], ["N", 0.0, 0.8333, 0.2406], ["N", 1.0, 0.3333, 0.2406], ["H", 0.3333, 1.0, 0.2628], ["H", 0.1667, 0.1667, 0.2628], ["H", 0.3333, 0.5, 0.2628], ["H", 0.5, 0.8333, 0.2628], ["H", 0.6667, 0.6667, 0.2628], ["H", 0.6667, 0.1667, 0.2628], ["H", 0.8333, 0.5, 0.2628], ["H", 0.0, 0.8333, 0.2628], ["H", 1.0, 0.3333, 0.2628], ["Si", 0.5209, 0.3189, 0.9462], ["B", 0.8629, 0.8642, 0.767], ["O", 0.3263, 0.9115, 0.7981], ["O", 0.8052, 0.5363, 0.6978], ["O", 0.6965, 0.385, 0.861], ["O", 0.2491, 0.3721, 0.6867], ["O", 0.659, 0.7707, 0.8376], ["O", 0.8126, 0.1025, 0.7924], ["O", 0.3313, 0.7245, 0.9617], ["O", 0.3207, 0.4205, 0.7638], ["Si", 0.6001, 0.0435, 0.8526], ["Si", 0.4409, 0.8619, 0.9435], ["O", 0.4676, 0.2796, 0.8289], ["O", 0.0354, 0.1562, 0.9144], ["O", 0.8284, 0.1689, 0.7372], ["O", 0.1696, 0.5266, 0.748], ["O", 0.4843, 0.8834, 0.8594], ["O", 0.1744, 0.3159, 0.9601], ["O", 0.6687, 0.2449, 0.698], ["Si", 0.0855, 0.4418, 0.8342], ["O", 0.2787, 0.5976, 0.6517], ["B", 0.9953, 0.724, 0.7645], ["O", 0.4914, 0.8168, 0.9146], ["O", 0.058, 0.736, 0.7911], ["O", 0.9685, 0.781, 0.6901], ["O", 0.3909, 0.9961, 0.7041], ["Si", 0.1589, 0.6533, 0.7341], ["O", 0.531, 0.044, 0.6548], ["O", 0.7005, 0.3873, 0.7992], ["Si", 0.9027, 0.1292, 0.7628], ["Si", 0.8986, 0.3602, 0.9388], ["O", 0.8058, 0.6453, 0.6527], ["O", 0.2678, 0.8365, 0.6564], ["O", 0.5664, 0.4438, 0.7672], ["O", 0.5673, 0.9637, 0.9654], ["O", 0.1714, 0.4052, 0.8575], ["B", 0.7338, 0.8506, 0.6705], ["O", 0.2468, 0.7233, 0.8874], ["O", 0.4264, 0.6319, 0.6962], ["O", 0.4082, 0.4005, 0.8614], ["Si", 0.0223, 0.0144, 0.9273], ["O", 0.5367, 0.8738, 0.7216], ["O", 0.3743, 0.9558, 0.931], ["O", 0.034, 0.5846, 0.6491], ["O", 0.0169, 0.6511, 0.7431], ["Si", 0.9189, 0.7994, 0.8819], ["O", 0.0042, 0.1191, 0.8274], ["O", 0.5654, 0.0861, 0.8206], ["Si", 0.4854, 0.53, 0.7669], ["O", 0.1774, 0.8296, 0.8436], ["O", 0.6569, 0.3259, 0.6477], ["O", 0.5388, 0.3034, 0.9114], ["Si", 0.6737, 0.2078, 0.6637], ["O", 0.3453, 0.1172, 0.6551], ["O", 0.9907, 0.2221, 0.7003], ["O", 0.1333, 0.9879, 0.8083], ["O", 0.9735, 0.9946, 0.9606], ["Si", 0.5574, 0.7418, 0.7149], ["Si", 0.0117, 0.9274, 0.6735], ["B", 0.6907, 0.6717, 0.8468], ["O", 0.8482, 0.2191, 0.9581], ["O", 0.1711, 0.647, 0.6992], ["B", 0.6664, 0.407, 0.7713], ["O", 0.6455, 0.3131, 0.9627], ["O", 0.4112, 0.6247, 0.8743], ["O", 0.8715, 0.9286, 0.662], ["Si", 0.1196, 0.7033, 0.8667], ["O", 0.8013, 0.1886, 0.6531], ["O", 0.9211, 0.3869, 0.7125], ["Si", 0.3132, 0.4573, 0.8759], ["O", 0.3723, 0.167, 0.9588], ["O", 0.0807, 0.2235, 0.6457], ["O", 0.24, 0.166, 0.8513], ["O", 0.6618, 0.5602, 0.8296], ["O", 0.1665, 0.9011, 0.9663], ["O", 0.9993, 0.924, 0.8586], ["Si", 0.6602, 0.2957, 0.8913], ["Si", 0.4348, 0.9312, 0.7319], ["O", 0.088, 0.936, 0.6425], ["Si", 0.2709, 0.0067, 0.9425], ["B", 0.8598, 0.6505, 0.6794], ["Si", 0.6125, 0.7705, 0.8039], ["O", 0.0011, 0.7122, 0.8858], ["O", 0.5561, 0.6531, 0.7428], ["Si", 0.1788, 0.4229, 0.7712], ["O", 0.7607, 0.6915, 0.8724], ["O", 0.5039, 0.4473, 0.9582], ["Si", 0.095, 0.0494, 0.8368], ["O", 0.1698, 0.4789, 0.8034], ["O", 0.9445, 0.4932, 0.9607], ["Si", 0.4911, 0.978, 0.7935], ["O", 0.4953, 0.6118, 0.7967], ["O", 0.7942, 0.3466, 0.9121], ["O", 0.9201, 0.9951, 0.7553], ["O", 0.5422, 0.8642, 0.7967], ["Si", 0.8741, 0.1457, 0.8252], ["O", 0.0613, 0.5629, 0.8474], ["O", 0.1069, 0.0775, 0.6898], ["O", 0.7071, 0.8035, 0.6989], ["Si", 0.1813, 0.665, 0.6651], ["Si", 0.1089, 0.2226, 0.6801], ["Si", 0.1745, 0.866, 0.8098], ["Si", 0.3749, 0.0022, 0.6691], ["Si", 0.6335, 0.4018, 0.8301], ["O", 0.0412, 0.3934, 0.9216], ["Si", 0.1296, 0.3156, 0.9268], ["O", 0.5116, 0.0341, 0.7597], ["O", 0.5974, 0.1361, 0.8796], ["O", 0.4576, 0.4963, 0.6503], ["Si", 0.7777, 0.3954, 0.7141], ["O", 0.0563, 0.2638, 0.7673], ["O", 0.9096, 0.8711, 0.9116], ["B", 0.9136, 0.2605, 0.716], ["O", 0.2904, 0.8013, 0.7439], ["O", 0.2742, 0.3993, 0.9086], ["O", 0.9312, 0.3097, 0.83], ["O", 0.6307, 0.8236, 0.6516], ["B", 0.3692, 0.2794, 0.8468], ["O", 0.7542, 0.0606, 0.8491], ["O", 0.7542, 0.8167, 0.7858], ["O", 0.1771, 0.0322, 0.9197], ["Si", 0.357, 0.5181, 0.6712], ["O", 0.9129, 0.7789, 0.7586], ["O", 0.7301, 0.388, 0.7477], ["Si", 0.4092, 0.7636, 0.8838]]}, "structure_after_r2scan": {"lattice_angstrom": [[9.567, 5.524, 0.0], [-9.567, 5.524, 0.0], [0.0, 0.0, 45.84]], "sites_fractional": [["Ga", 0.0024, 0.5084, 0.6123], ["Ga", 0.1603, 0.84, 0.6125], ["Ga", 0.0046, 0.9936, 0.6117], ["Ga", 0.1596, 0.3217, 0.6113], ["Ga", 0.3301, 0.6602, 0.6096], ["Ga", 0.3357, 0.1604, 0.616], ["Ga", 0.497, 0.4985, 0.6117], ["Ga", 0.6683, 0.8337, 0.612], ["Ga", 0.5051, 0.0016, 0.6107], ["Ga", 0.6663, 0.334, 0.6089], ["Ga", 0.8287, 0.6618, 0.6129], ["Ga", 0.8363, 0.1708, 0.6143], ["N", 0.1706, 0.6746, 0.5979], ["N", 0.3351, 0.9979, 0.5989], ["N", 0.1721, 0.1611, 0.598], ["N", 0.3262, 0.4928, 0.5975], ["N", 0.4982, 0.8308, 0.5988], ["N", 0.4946, 0.3303, 0.5986], ["N", 0.664, 0.665, 0.5982], ["N", 0.8386, 0.0038, 0.5996], ["N", 0.6682, 0.1643, 0.5968], ["N", 0.8348, 0.5008, 0.5975], ["N", 0.9906, 0.8225, 0.5957], ["N", 0.9998, 0.3382, 0.599], ["Ga", 0.1668, 0.6682, 0.5554], ["Ga", 0.3332, 0.0002, 0.556], ["Ga", 0.1683, 0.1657, 0.5558], ["Ga", 0.3322, 0.4983, 0.5551], ["Ga", 0.5, 0.8334, 0.5554], ["Ga", 0.4977, 0.3321, 0.5559], ["Ga", 0.6671, 0.6665, 0.5558], ["Ga", 0.8348, 0.0014, 0.5563], ["Ga", 0.6675, 0.1663, 0.555], ["Ga", 0.8344, 0.5013, 0.5553], ["Ga", 0.9984, 0.8315, 0.5546], ["Ga", 0.9994, 0.3341, 0.5561], ["N", 0.0, 0.5, 0.5415], ["N", 0.1667, 0.8333, 0.5415], ["N", 0.0, 0.0, 0.5415], ["N", 0.1667, 0.3333, 0.5415], ["N", 0.3333, 0.6667, 0.5415], ["N", 0.3333, 0.1667, 0.5415], ["N", 0.5, 0.5, 0.5415], ["N", 0.6667, 0.8333, 0.5415], ["N", 0.5, 0.0, 0.5415], ["N", 0.6667, 0.3333, 0.5415], ["N", 0.8333, 0.6667, 0.5415], ["N", 0.8333, 0.1667, 0.5415], ["Ga", 0.0, 0.5, 0.4988], ["Ga", 0.1667, 0.8333, 0.4988], ["Ga", 0.0, 0.0, 0.4988], ["Ga", 0.1667, 0.3333, 0.4988], ["Ga", 0.3333, 0.6667, 0.4988], ["Ga", 0.3333, 0.1667, 0.4988], ["Ga", 0.5, 0.5, 0.4988], ["Ga", 0.6667, 0.8333, 0.4988], ["Ga", 0.5, 0.0, 0.4988], ["Ga", 0.6667, 0.3333, 0.4988], ["Ga", 0.8333, 0.6667, 0.4988], ["Ga", 0.8333, 0.1667, 0.4988], ["N", 0.1667, 0.6667, 0.4848], ["N", 0.3333, 1.0, 0.4848], ["N", 0.1667, 0.1667, 0.4848], ["N", 0.3333, 0.5, 0.4848], ["N", 0.5, 0.8333, 0.4848], ["N", 0.5, 0.3333, 0.4848], ["N", 0.6667, 0.6667, 0.4848], ["N", 0.8333, 1.0, 0.4848], ["N", 0.6667, 0.1667, 0.4848], ["N", 0.8333, 0.5, 0.4848], ["N", 0.0, 0.8333, 0.4848], ["N", 1.0, 0.3333, 0.4848], ["Ga", 0.1667, 0.6667, 0.4421], ["Ga", 0.3333, 1.0, 0.4421], ["Ga", 0.1667, 0.1667, 0.4421], ["Ga", 0.3333, 0.5, 0.4421], ["Ga", 0.5, 0.8333, 0.4421], ["Ga", 0.5, 0.3333, 0.4421], ["Ga", 0.6667, 0.6667, 0.4421], ["Ga", 0.8333, 1.0, 0.4421], ["Ga", 0.6667, 0.1667, 0.4421], ["Ga", 0.8333, 0.5, 0.4421], ["Ga", 0.0, 0.8333, 0.4421], ["Ga", 1.0, 0.3333, 0.4421], ["N", 0.0, 0.5, 0.4281], ["N", 0.1667, 0.8333, 0.4281], ["N", 0.0, 0.0, 0.4281], ["N", 0.1667, 0.3333, 0.4281], ["N", 0.3333, 0.6667, 0.4281], ["N", 0.3333, 0.1667, 0.4281], ["N", 0.5, 0.5, 0.4281], ["N", 0.6667, 0.8333, 0.4281], ["N", 0.5, 0.0, 0.4281], ["N", 0.6667, 0.3333, 0.4281], ["N", 0.8333, 0.6667, 0.4281], ["N", 0.8333, 0.1667, 0.4281], ["Ga", 0.0, 0.5, 0.3854], ["Ga", 0.1667, 0.8333, 0.3854], ["Ga", 0.0, 0.0, 0.3854], ["Ga", 0.1667, 0.3333, 0.3854], ["Ga", 0.3333, 0.6667, 0.3854], ["Ga", 0.3333, 0.1667, 0.3854], ["Ga", 0.5, 0.5, 0.3854], ["Ga", 0.6667, 0.8333, 0.3854], ["Ga", 0.5, 0.0, 0.3854], ["Ga", 0.6667, 0.3333, 0.3854], ["Ga", 0.8333, 0.6667, 0.3854], ["Ga", 0.8333, 0.1667, 0.3854], ["N", 0.1667, 0.6667, 0.3715], ["N", 0.3333, 1.0, 0.3715], ["N", 0.1667, 0.1667, 0.3715], ["N", 0.3333, 0.5, 0.3715], ["N", 0.5, 0.8333, 0.3715], ["N", 0.5, 0.3333, 0.3715], ["N", 0.6667, 0.6667, 0.3715], ["N", 0.8333, 1.0, 0.3715], ["N", 0.6667, 0.1667, 0.3715], ["N", 0.8333, 0.5, 0.3715], ["N", 0.0, 0.8333, 0.3715], ["N", 1.0, 0.3333, 0.3715], ["H", 0.3333, 1.0, 0.3492], ["H", 0.1667, 0.1667, 0.3492], ["H", 0.3333, 0.5, 0.3492], ["H", 0.5, 0.8333, 0.3492], ["H", 0.6667, 0.6667, 0.3492], ["H", 0.6667, 0.1667, 0.3492], ["H", 0.8333, 0.5, 0.3492], ["H", 0.0, 0.8333, 0.3492], ["H", 1.0, 0.3333, 0.3492], ["Ga", 0.9963, 0.4996, 0.9982], ["Ga", 0.17, 0.8351, 0.0014], ["Ga", 0.0026, 0.0029, 0.9994], ["Ga", 0.1667, 0.3331, 0.9994], ["Ga", 0.3318, 0.6692, 0.9997], ["Ga", 0.3377, 0.1675, 0.0016], ["Ga", 0.4965, 0.4939, 0.9969], ["Ga", 0.66, 0.8475, 1.0], ["Ga", 0.5124, 0.9979, 0.0027], ["Ga", 0.6658, 0.3322, 0.0017], ["Ga", 0.8327, 0.6688, 0.0057], ["Ga", 0.8372, 0.1758, 0.9962], ["N", 0.1624, 0.6647, 0.0135], ["N", 0.3431, 0.0022, 0.0142], ["N", 0.1702, 0.1667, 0.0141], ["N", 0.3359, 0.5025, 0.0124], ["N", 0.4941, 0.8272, 0.0178], ["N", 0.4997, 0.335, 0.0153], ["N", 0.6634, 0.6725, 0.0101], ["N", 0.8344, 0.0059, 0.0121], ["N", 0.672, 0.1686, 0.0146], ["N", 0.831, 0.5017, 0.0148], ["N", 0.0, 0.835, 0.0145], ["N", 0.0023, 0.3368, 0.0136], ["Ga", 0.1659, 0.6655, 0.0561], ["Ga", 0.3355, 0.0009, 0.0568], ["Ga", 0.1674, 0.1674, 0.0565], ["Ga", 0.3336, 0.5004, 0.0554], ["Ga", 0.4986, 0.832, 0.0585], ["Ga", 0.4998, 0.3337, 0.057], ["Ga", 0.6638, 0.6672, 0.0561], ["Ga", 0.8337, 0.0021, 0.0555], ["Ga", 0.6682, 0.1669, 0.0567], ["Ga", 0.8337, 0.499, 0.0573], ["Ga", 0.0011, 0.835, 0.0573], ["Ga", 0.0001, 0.3335, 0.0558], ["N", 0.0, 0.5, 0.0706], ["N", 0.1667, 0.8333, 0.0706], ["N", 0.0, 0.0, 0.0706], ["N", 0.1667, 0.3333, 0.0706], ["N", 0.3333, 0.6667, 0.0706], ["N", 0.3333, 0.1667, 0.0706], ["N", 0.5, 0.5, 0.0706], ["N", 0.6667, 0.8333, 0.0706], ["N", 0.5, 0.0, 0.0706], ["N", 0.6667, 0.3333, 0.0706], ["N", 0.8333, 0.6667, 0.0706], ["N", 0.8333, 0.1667, 0.0706], ["Ga", 0.0, 0.5, 0.1133], ["Ga", 0.1667, 0.8333, 0.1133], ["Ga", 0.0, 0.0, 0.1133], ["Ga", 0.1667, 0.3333, 0.1133], ["Ga", 0.3333, 0.6667, 0.1133], ["Ga", 0.3333, 0.1667, 0.1133], ["Ga", 0.5, 0.5, 0.1133], ["Ga", 0.6667, 0.8333, 0.1133], ["Ga", 0.5, 0.0, 0.1133], ["Ga", 0.6667, 0.3333, 0.1133], ["Ga", 0.8333, 0.6667, 0.1133], ["Ga", 0.8333, 0.1667, 0.1133], ["N", 0.1667, 0.6667, 0.1273], ["N", 0.3333, 1.0, 0.1273], ["N", 0.1667, 0.1667, 0.1273], ["N", 0.3333, 0.5, 0.1273], ["N", 0.5, 0.8333, 0.1273], ["N", 0.5, 0.3333, 0.1273], ["N", 0.6667, 0.6667, 0.1273], ["N", 0.8333, 1.0, 0.1273], ["N", 0.6667, 0.1667, 0.1273], ["N", 0.8333, 0.5, 0.1273], ["N", 0.0, 0.8333, 0.1273], ["N", 1.0, 0.3333, 0.1273], ["Ga", 0.1667, 0.6667, 0.17], ["Ga", 0.3333, 1.0, 0.17], ["Ga", 0.1667, 0.1667, 0.17], ["Ga", 0.3333, 0.5, 0.17], ["Ga", 0.5, 0.8333, 0.17], ["Ga", 0.5, 0.3333, 0.17], ["Ga", 0.6667, 0.6667, 0.17], ["Ga", 0.8333, 1.0, 0.17], ["Ga", 0.6667, 0.1667, 0.17], ["Ga", 0.8333, 0.5, 0.17], ["Ga", 0.0, 0.8333, 0.17], ["Ga", 1.0, 0.3333, 0.17], ["N", 0.0, 0.5, 0.1839], ["N", 0.1667, 0.8333, 0.1839], ["N", 0.0, 0.0, 0.1839], ["N", 0.1667, 0.3333, 0.1839], ["N", 0.3333, 0.6667, 0.1839], ["N", 0.3333, 0.1667, 0.1839], ["N", 0.5, 0.5, 0.1839], ["N", 0.6667, 0.8333, 0.1839], ["N", 0.5, 0.0, 0.1839], ["N", 0.6667, 0.3333, 0.1839], ["N", 0.8333, 0.6667, 0.1839], ["N", 0.8333, 0.1667, 0.1839], ["Ga", 0.0, 0.5, 0.2266], ["Ga", 0.1667, 0.8333, 0.2266], ["Ga", 0.0, 0.0, 0.2266], ["Ga", 0.1667, 0.3333, 0.2266], ["Ga", 0.3333, 0.6667, 0.2266], ["Ga", 0.3333, 0.1667, 0.2266], ["Ga", 0.5, 0.5, 0.2266], ["Ga", 0.6667, 0.8333, 0.2266], ["Ga", 0.5, 0.0, 0.2266], ["Ga", 0.6667, 0.3333, 0.2266], ["Ga", 0.8333, 0.6667, 0.2266], ["Ga", 0.8333, 0.1667, 0.2266], ["N", 0.1667, 0.6667, 0.2406], ["N", 0.3333, 1.0, 0.2406], ["N", 0.1667, 0.1667, 0.2406], ["N", 0.3333, 0.5, 0.2406], ["N", 0.5, 0.8333, 0.2406], ["N", 0.5, 0.3333, 0.2406], ["N", 0.6667, 0.6667, 0.2406], ["N", 0.8333, 1.0, 0.2406], ["N", 0.6667, 0.1667, 0.2406], ["N", 0.8333, 0.5, 0.2406], ["N", 0.0, 0.8333, 0.2406], ["N", 1.0, 0.3333, 0.2406], ["H", 0.3333, 1.0, 0.2628], ["H", 0.1667, 0.1667, 0.2628], ["H", 0.3333, 0.5, 0.2628], ["H", 0.5, 0.8333, 0.2628], ["H", 0.6667, 0.6667, 0.2628], ["H", 0.6667, 0.1667, 0.2628], ["H", 0.8333, 0.5, 0.2628], ["H", 0.0, 0.8333, 0.2628], ["H", 1.0, 0.3333, 0.2628], ["Si", 0.5203, 0.3218, 0.9465], ["B", 0.8723, 0.8801, 0.7676], ["O", 0.3364, 0.9316, 0.7968], ["O", 0.8095, 0.5459, 0.6977], ["O", 0.7028, 0.393, 0.8614], ["O", 0.2657, 0.3826, 0.6885], ["O", 0.6684, 0.7806, 0.838], ["O", 0.8248, 0.1167, 0.7943], ["O", 0.3498, 0.7224, 0.9616], ["O", 0.3326, 0.4434, 0.7614], ["Si", 0.6099, 0.0574, 0.8531], ["Si", 0.4666, 0.8614, 0.9454], ["O", 0.4754, 0.2932, 0.8294], ["O", 0.0678, 0.1628, 0.9138], ["O", 0.8503, 0.1976, 0.74], ["O", 0.1542, 0.5242, 0.7497], ["O", 0.5009, 0.8952, 0.8596], ["O", 0.1755, 0.3253, 0.9608], ["O", 0.6741, 0.2517, 0.6983], ["Si", 0.1066, 0.4578, 0.8352], ["O", 0.2856, 0.6017, 0.6524], ["B", 0.0102, 0.7458, 0.7648], ["O", 0.5122, 0.8274, 0.9147], ["O", 0.069, 0.7543, 0.7918], ["O", 0.9755, 0.7903, 0.6895], ["O", 0.3996, 0.9943, 0.7048], ["Si", 0.1704, 0.6626, 0.7351], ["O", 0.538, 0.0469, 0.6552], ["O", 0.7078, 0.3959, 0.7993], ["Si", 0.9176, 0.1468, 0.765], ["Si", 0.9001, 0.3582, 0.9384], ["O", 0.812, 0.6539, 0.6523], ["O", 0.2747, 0.8392, 0.6569], ["O", 0.5685, 0.4464, 0.7677], ["O", 0.598, 0.9408, 0.9688], ["O", 0.1844, 0.4113, 0.8585], ["B", 0.7456, 0.8603, 0.6694], ["O", 0.2674, 0.7512, 0.8893], ["O", 0.4416, 0.6459, 0.6961], ["O", 0.4219, 0.4117, 0.864], ["Si", 0.0496, 0.0196, 0.9271], ["O", 0.5608, 0.888, 0.7217], ["O", 0.4173, 0.9768, 0.9382], ["O", 0.0409, 0.5876, 0.6498], ["O", 0.0386, 0.6814, 0.7427], ["Si", 0.9317, 0.8086, 0.8822], ["O", 0.0151, 0.1341, 0.83], ["O", 0.5741, 0.0973, 0.8211], ["Si", 0.4979, 0.5421, 0.7664], ["O", 0.197, 0.8485, 0.8438], ["O", 0.6622, 0.328, 0.6477], ["O", 0.5405, 0.3104, 0.9117], ["Si", 0.6798, 0.2115, 0.6643], ["O", 0.3526, 0.1183, 0.6558], ["O", 0.0078, 0.2396, 0.7024], ["O", 0.1452, 0.006, 0.8094], ["O", 0.0103, 0.0089, 0.9608], ["Si", 0.5757, 0.7526, 0.7147], ["Si", 0.0217, 0.9378, 0.673], ["B", 0.703, 0.6834, 0.847], ["O", 0.8439, 0.2166, 0.9578], ["O", 0.1816, 0.653, 0.7002], ["B", 0.6727, 0.415, 0.7714], ["O", 0.6447, 0.3149, 0.9629], ["O", 0.418, 0.6364, 0.8742], ["O", 0.883, 0.9397, 0.6603], ["Si", 0.1409, 0.7236, 0.8673], ["O", 0.807, 0.1924, 0.6531], ["O", 0.9276, 0.3998, 0.7108], ["Si", 0.3254, 0.4693, 0.8774], ["O", 0.3714, 0.1686, 0.9593], ["O", 0.0949, 0.2418, 0.6473], ["O", 0.2515, 0.1785, 0.8533], ["O", 0.6745, 0.5722, 0.8297], ["O", 0.1782, 0.8836, 0.9641], ["O", 0.0114, 0.9348, 0.8594], ["Si", 0.6623, 0.3033, 0.8917], ["Si", 0.4519, 0.9361, 0.7325], ["O", 0.0977, 0.9431, 0.6422], ["Si", 0.2887, 0.0043, 0.9437], ["B", 0.8656, 0.6596, 0.6791], ["Si", 0.6218, 0.7819, 0.8044], ["O", 0.0146, 0.7221, 0.8852], ["O", 0.5774, 0.6632, 0.742], ["Si", 0.1902, 0.4357, 0.7724], ["O", 0.7734, 0.7033, 0.8726], ["O", 0.5018, 0.4487, 0.9585], ["Si", 0.1067, 0.0643, 0.8385], ["O", 0.1942, 0.4967, 0.8048], ["O", 0.9524, 0.4926, 0.9601], ["Si", 0.5009, 0.9896, 0.7939], ["O", 0.508, 0.6236, 0.7961], ["O", 0.7956, 0.3513, 0.9124], ["O", 0.9277, 0.0106, 0.7558], ["O", 0.5477, 0.8728, 0.7978], ["Si", 0.8885, 0.165, 0.8269], ["O", 0.0915, 0.5837, 0.8485], ["O", 0.1143, 0.0868, 0.6897], ["O", 0.7228, 0.8124, 0.6976], ["Si", 0.1879, 0.6684, 0.666], ["Si", 0.1218, 0.2364, 0.6815], ["Si", 0.187, 0.8845, 0.8103], ["Si", 0.3825, 0.0037, 0.6699], ["Si", 0.6421, 0.4126, 0.8303], ["O", 0.0362, 0.3811, 0.92], ["Si", 0.1391, 0.3212, 0.927], ["O", 0.5267, 0.0429, 0.7598], ["O", 0.5956, 0.1434, 0.8801], ["O", 0.4669, 0.5057, 0.6503], ["Si", 0.7829, 0.4049, 0.7138], ["O", 0.0741, 0.2728, 0.7713], ["O", 0.9263, 0.878, 0.9127], ["B", 0.9295, 0.2802, 0.7172], ["O", 0.3147, 0.7987, 0.745], ["O", 0.2863, 0.4197, 0.9105], ["O", 0.9501, 0.3309, 0.8301], ["O", 0.6403, 0.8321, 0.6511], ["B", 0.3803, 0.2916, 0.8486], ["O", 0.7681, 0.0849, 0.8509], ["O", 0.7632, 0.8316, 0.7863], ["O", 0.1984, 0.023, 0.9186], ["Si", 0.369, 0.5275, 0.672], ["O", 0.9242, 0.7967, 0.7593], ["O", 0.7387, 0.4015, 0.7475], ["Si", 0.4251, 0.7784, 0.8843]]}, "definitions": "The barrier for holes is the channel's valence edge less the insulator's, and that for electrons is the insulator's conduction edge less the channel's. By our own rule, the glass's valence edge passes over one filled level for every 20 anions, which in oxides usually puts it 0.2 to 0.7 eV under the highest, and with nitrogen can put it further. Its conduction edge passes over up to as many empty levels that are spread over fewer than ten atoms.", "run_times": ["r²SCAN and HSE06 on the channel's crystal (4 atoms): 11 s on 16 vCPUs (Intel Xeon).", "melt, quench and vibrations of the glass with PET-MAD, 6 runs (116 atoms): 1,017 to 2,958 s each on 4 vCPUs (AMD EPYC, Intel Xeon).", "r²SCAN relaxation of the glass in the DFT code, 6 runs (116 atoms): 87 to 425 s each on 16 vCPUs (AMD EPYC, Intel Xeon).", "levels of the glass in the DFT code, once with HSE06 and twice with dielectric-dependent PBE0, 6 runs (116 atoms): 215 to 599 s each on 16 vCPUs (AMD EPYC, Intel Xeon).", "melt and quench of the insulator on the channel with PET-MAD, 10 runs (293 atoms): 1,166 to 1,856 s each on 16 vCPUs (AMD EPYC).", "r²SCAN relaxation of the stack in the DFT code, 10 runs (383 atoms): 202 to 1,067 s each on 16 vCPUs (AMD EPYC, Intel Xeon)."]}